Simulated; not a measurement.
{"material": "amorphous Ge₂₀Se₆₄S₁₆", "family": "selector and phase-change alloys", "design": {"base": "Se", "second": "Ge", "second_percent": 20, "third": "S", "third_percent": 16, "fourth": null, "fourth_percent": 0}, "nominal_atomic_percent": {"Ge": 20.0, "S": 16.0, "Se": 64.0}, "method": "One cell of this glass, which learned potentials quenched from the melt and DFT then relaxed. One cell's values scatter about the glass's. The melts were cooled under a load, which was chosen to bring six trial glasses near their measured densities. So fast a quench leaves more disorder than a real glass has, and the composition may really crystallise or unmix. VASP then calculated the cells in r²SCAN+rVV10 at one k-point, without spin. A cell counts as relaxed if no force is over 0.15 eV/Å. A learned potential proposes how the ions follow a strain or a field, and directions in which it slides are pinned. That can leave one cell's modulus a fifth too high. The moduli are Voigt's averages, an upper bound. Neighbours are counted within 0.4 Å of the sum of their covalent radii but not across four-membered rings, and their means are over the atoms. The mean bond length averages each kind of bond's median. The formation energy is from the elements' crystals and molecules, whose runs had their own cutoff and k-meshes, with no correction. The electrons' responses are plain r²SCAN's. The spectrum is of independent electrons on a finer mesh, with the empty bands raised by HSE06's shift. Tauc's line is fitted where α is 100,000 to 400,000 per cm. The index is at 1550 nm, from that spectrum alone. The index leaves out the defects' absorption, below the Tauc gap or under 0.25 eV in r²SCAN. A nearly gapless cell's index can be a fifth from the others'.", "check_against_measurements": {"summary": "Against measurements on chalcogenide films and glasses, this method's mean error, and its root-mean-square error in a change, were: density 3% low and 4% (32 cases, and 1 with no value); Young's modulus 14% low and 20% (32 cases); index 7% high and 11% (18 cases); dielectric constant κ 4% high and 24% (8 cases, and 2 with no value); Tauc gap 22% low and 29% (27 cases). Over amorphous materials of all sorts, they were 1% high and 2% for 50 bond lengths, and 1% high and 13% for 53 coordination numbers. Between like materials the Tauc gap did no better than predicting no change. There were too few cases to judge dielectric constant κ. No formation energy or thermal conductivity was compared.", "properties": {"density": {"bar": "met", "least_change_taken_as_resolved": "10%"}, "Young's modulus": {"bar": "missed, with an error in a change of 20%, against a bar of 13% and 44% for predicting no change", "least_change_taken_as_resolved": "22%"}, "refractive index": {"bar": "missed, with an error in a change of 11%, against a bar of 3.5% and 22% for predicting no change", "least_change_taken_as_resolved": "13%"}, "mean bond length": {"bar": "missed, with an error in a change of 2.7% among films, against a bar of 2% and 22% for predicting no change", "least_change_taken_as_resolved": "4%"}, "mean coordination number": {"bar": "missed, with an error in a change of 13% (15% among films), against a bar of 10% and 69% for predicting no change", "least_change_taken_as_resolved": "17%"}}, "failed": {"Tauc gap, between like materials": "an error in a change of 29%, against a bar of 9% and 24% for predicting no change"}}, "atoms_in_the_cell": {"Ge": 20, "S": 16, "Se": 64}, "density_g_per_cm3": 3.927, "youngs_modulus_gpa": 14.954, "mean_coordination": 2.4, "mean_bond_length_angstrom": 2.338, "formation_energy_ev_per_atom": -0.115, "static_dielectric_constant": 7.175, "refractive_index": 2.408, "tauc_gap_ev": 1.874, "bulk_modulus_gpa": 11.755, "shear_modulus_gpa": 5.805, "electronic_dielectric_constant": 5.821, "hse06_gap_between_levels_at_gamma_ev": 2.113, "failures": [], "structure_from_the_learned_potential": {"cubic_cell_side_angstrom": 14.395, "positions_angstrom": {"Ge": [[0.957, 0.102, 9.334], [6.618, 9.583, 13.234], [6.944, 10.673, 4.077], [3.2, 13.545, 1.677], [13.083, 2.514, 10.055], [10.496, 6.318, 3.461], [0.362, 13.58, 3.443], [9.365, 11.081, 11.388], [7.784, 5.03, 3.534], [6.74, 13.437, 2.972], [13.727, 7.995, 9.88], [11.102, 9.702, 8.596], [2.926, 12.217, 7.76], [11.487, 0.722, 4.549], [11.88, 13.132, 12.807], [10.177, 11.433, 5.566], [12.752, 3.912, 5.348], [5.991, 7.93, 1.869], [5.324, 4.444, 7.614], [0.496, 12.132, 14.377]], "S": [[13.251, 0.665, 8.81], [5.514, 10.635, 9.174], [7.736, 11.599, 2.209], [12.264, 4.292, 8.933], [11.957, 2.694, 3.671], [5.82, 12.5, 4.794], [2.544, 13.867, 6.299], [12.58, 9.855, 10.238], [13.853, 12.105, 12.413], [2.365, 13.32, 14.0], [11.23, 11.376, 3.566], [2.474, 5.575, 3.46], [9.568, 4.702, 2.201], [8.765, 6.519, 4.868], [5.322, 9.852, 7.306], [5.566, 8.935, 3.84]], "Se": [[14.155, 8.47, 13.714], [4.682, 7.954, 10.591], [0.966, 9.907, 0.746], [11.213, 3.536, 7.146], [6.923, 3.142, 4.753], [1.076, 6.56, 2.088], [4.083, 7.971, 0.447], [4.421, 10.108, 13.951], [10.649, 6.815, 11.356], [2.688, 1.002, 7.906], [8.526, 9.741, 5.603], [8.346, 2.606, 14.132], [3.289, 5.268, 8.543], [8.887, 9.987, 9.342], [12.966, 6.264, 11.414], [0.636, 3.466, 5.912], [5.984, 2.354, 8.662], [8.303, 0.89, 2.954], [11.429, 2.313, 11.77], [13.493, 14.116, 5.349], [4.32, 3.79, 13.92], [4.991, 12.777, 8.853], [14.012, 4.813, 1.483], [0.925, 3.122, 10.636], [1.536, 8.642, 10.476], [11.164, 7.476, 7.747], [3.044, 11.333, 2.599], [7.919, 5.096, 9.816], [10.34, 14.15, 2.686], [13.506, 7.466, 7.579], [1.482, 7.419, 12.492], [7.106, 6.006, 7.806], [1.619, 5.566, 5.51], [5.342, 0.054, 1.343], [10.625, 13.008, 10.79], [1.397, 11.587, 4.259], [9.986, 6.067, 13.467], [13.415, 13.239, 1.523], [11.018, 8.176, 2.082], [8.044, 4.732, 13.124], [6.771, 7.782, 11.655], [8.235, 2.924, 9.038], [10.646, 11.841, 0.013], [10.207, 0.663, 6.571], [11.967, 11.282, 7.096], [7.879, 8.7, 0.676], [2.073, 0.733, 3.012], [12.651, 6.094, 4.444], [10.557, 9.898, 13.085], [2.276, 2.749, 14.371], [7.271, 11.695, 12.35], [3.937, 5.708, 10.756], [5.912, 5.6, 2.22], [8.088, 1.039, 12.453], [5.74, 0.793, 12.228], [8.782, 13.28, 6.049], [1.04, 12.152, 9.182], [4.838, 4.104, 5.32], [5.038, 2.983, 11.797], [3.114, 9.946, 7.008], [1.462, 0.986, 11.464], [12.283, 9.45, 3.633], [12.33, 0.999, 13.488], [0.471, 4.162, 13.8]]}}, "structure_relaxed_by_dft": {"cubic_cell_side_angstrom": 14.372, "positions_angstrom": {"Ge": [[0.902, 0.099, 9.369], [6.58, 9.502, 13.146], [6.982, 10.644, 4.076], [3.301, 13.524, 1.698], [13.04, 2.531, 10.052], [10.454, 6.282, 3.514], [0.446, 13.618, 3.47], [9.367, 11.061, 11.389], [7.76, 4.945, 3.593], [6.798, 13.431, 3.002], [13.737, 7.983, 9.907], [11.135, 9.698, 8.588], [2.957, 12.245, 7.817], [11.52, 0.723, 4.538], [11.875, 13.15, 12.804], [10.211, 11.395, 5.561], [12.732, 3.897, 5.306], [5.999, 7.894, 1.862], [5.161, 4.37, 7.59], [0.55, 12.184, 0.011]], "S": [[13.144, 0.64, 8.871], [5.605, 10.678, 9.178], [7.817, 11.597, 2.238], [12.283, 4.302, 8.86], [11.946, 2.689, 3.609], [5.808, 12.453, 4.783], [2.653, 13.951, 6.384], [12.583, 9.852, 10.257], [13.871, 12.14, 12.418], [2.471, 13.317, 13.993], [11.279, 11.356, 3.556], [2.367, 5.499, 3.366], [9.54, 4.68, 2.23], [8.777, 6.353, 5.007], [5.386, 9.952, 7.308], [5.617, 8.885, 3.855]], "Se": [[14.095, 8.484, 13.736], [4.618, 7.956, 10.506], [0.977, 9.943, 0.754], [11.189, 3.524, 7.105], [6.802, 3.027, 4.713], [0.996, 6.584, 2.034], [4.068, 7.892, 0.459], [4.373, 10.002, 13.865], [10.645, 6.651, 11.162], [2.618, 1.108, 7.991], [8.591, 9.661, 5.544], [8.393, 2.592, 14.099], [3.131, 5.213, 8.549], [8.911, 9.984, 9.32], [12.979, 6.198, 11.358], [0.633, 3.452, 5.892], [5.846, 2.315, 8.651], [8.378, 0.907, 2.91], [11.375, 2.401, 11.769], [13.554, 14.176, 5.373], [4.159, 3.732, 13.961], [4.968, 12.802, 8.999], [13.855, 4.901, 1.397], [0.921, 3.077, 10.648], [1.543, 8.683, 10.541], [11.204, 7.468, 7.736], [3.018, 11.297, 2.577], [7.974, 4.942, 9.623], [10.392, 14.093, 2.687], [13.55, 7.458, 7.589], [1.452, 7.438, 12.546], [6.897, 5.981, 7.793], [1.601, 5.55, 5.445], [5.453, 0.04, 1.311], [10.644, 12.986, 10.777], [1.481, 11.648, 4.318], [9.853, 6.181, 13.331], [13.476, 13.356, 1.533], [10.924, 8.163, 2.13], [8.035, 4.724, 13.086], [6.776, 7.812, 11.437], [8.163, 2.829, 8.704], [10.649, 11.836, 0.039], [10.242, 0.651, 6.556], [12.024, 11.248, 7.066], [7.86, 8.702, 0.652], [2.218, 0.75, 3.051], [12.651, 6.087, 4.42], [10.585, 9.9, 13.091], [2.094, 2.715, 0.002], [7.265, 11.652, 12.356], [3.81, 5.72, 10.733], [5.918, 5.56, 2.242], [8.037, 1.099, 12.349], [5.686, 0.794, 12.259], [8.805, 13.237, 6.034], [0.992, 12.129, 9.135], [4.725, 4.024, 5.266], [4.898, 2.961, 11.828], [3.161, 9.976, 7.078], [1.416, 0.937, 11.518], [12.298, 9.414, 3.608], [12.281, 1.057, 13.469], [0.331, 4.15, 13.72]]}}, "run_times": ["melt and quench on a learned NEP in LAMMPS, and an anneal on PET-MAD-S 1.6, 6 runs (100 atoms): 691 to 815 s each on 4 vCPUs (Intel Xeon).", "r²SCAN+rVV10 relaxation in VASP, 6 runs (100 atoms): 413 to 11,619 s each on 16 vCPUs (AMD EPYC, Intel Xeon).", "r²SCAN response to a field in VASP, 3 runs (100 atoms): 1,958 to 2,922 s each on 16 vCPUs (AMD EPYC).", "r²SCAN+rVV10 force constants in VASP, 3 runs (100 atoms): 510 to 875 s each on 16 vCPUs (AMD EPYC, Intel Xeon).", "r²SCAN+rVV10 elastic constants in VASP, 6 runs (100 atoms): 1,090 to 2,081 s each on 16 vCPUs (AMD EPYC, Intel Xeon).", "HSE06 levels in VASP, 4 runs (100 atoms): 179 to 2,008 s each on 16 vCPUs (AMD EPYC, Intel Xeon).", "r²SCAN optical spectrum in VASP, 4 runs (100 atoms): 537 to 2,023 s each on 16 vCPUs (AMD EPYC, Intel Xeon).", "r²SCAN response to a field in VASP, with no result: 118 s on 16 vCPUs (Intel Xeon)."]}